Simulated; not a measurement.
{"series": "Ions by the loss of F from MF3(OH), in the gas", "what_changes": "the central atom, M", "about": "These values are gathered from the members' own records, and the series may have further members that aren't given here. A pair of members is compared in the methods that have both. The methods disagree on it if two put it in opposite orders, each by more than any stated margin, and it's otherwise too close to tell if one is within that margin. Signs are counted likewise. A percentage is null where the mean size is within the margin. Agreement between methods doesn't show that they're right.", "quantities": [{"quantity": "the threshold at 0 K of dissociative attachment, with the electron on what is lost, in eV", "methods_and_checks": ["A threshold is the least energy that an electron has to bring for the parts at rest, with no barrier or resonance calculated, and a negative one means that the step gives out energy. Single points in PySCF, in a triple-zeta basis with diffuse functions (quadruple zeta for CCSD(T)), on ωB97X-D3(BJ) structures, with a shared spin–orbit shift and, unless the value is vertical, zero-point energy. A member may never have been made. Each ion has the lowest form that any start reached. Other isomers weren't searched for, and may lie lower. Thresholds of attachment aren't checked against measurements."], "members": [{"member": "e⁻ + TiF3(OH) → TiF2(OH) + F⁻", "ωB97M-V": 2.25, "PBE0-D3(BJ)": 2.39, "r²SCAN-D4": 2.74, "B2GP-PLYP-D3(BJ)": 2.37, "CCSD(T)": 2.43}, {"member": "e⁻ + ZrF3(OH) → ZrF2(OH) + F⁻", "ωB97M-V": 3.38, "PBE0-D3(BJ)": 3.35, "r²SCAN-D4": 3.41, "B2GP-PLYP-D3(BJ)": 3.35, "CCSD(T)": 3.4}, {"member": "e⁻ + HfF3(OH) → HfF2(OH) + F⁻", "ωB97M-V": 3.61, "PBE0-D3(BJ)": 3.55, "r²SCAN-D4": 3.62, "B2GP-PLYP-D3(BJ)": 3.57, "CCSD(T)": 3.61}, {"member": "e⁻ + TaF3(OH) → TaF2(OH) + F⁻", "ωB97M-V": 2.33, "PBE0-D3(BJ)": 2.53, "r²SCAN-D4": 2.75, "B2GP-PLYP-D3(BJ)": 2.36, "CCSD(T)": 2.3}, {"member": "e⁻ + WF3(OH) → WF2(OH) + F⁻", "note": "The doublet of WF2(OH) lies too close to its quartet to be sure of its spin.", "ωB97M-V": 2.24, "PBE0-D3(BJ)": 2.05, "r²SCAN-D4": 2.32, "B2GP-PLYP-D3(BJ)": 2.2, "CCSD(T)": 2.17}, {"member": "e⁻ + RuF3(OH) → RuF2(OH) + F⁻", "note": "The singlet of RuF3(OH) lies too close to its quintet to be sure of its spin.", "ωB97M-V": -0.03, "PBE0-D3(BJ)": 0.25, "r²SCAN-D4": 0.65, "B2GP-PLYP-D3(BJ)": 0.11, "CCSD(T)": 0.16}, {"member": "e⁻ + IrF3(OH) → IrF2(OH) + F⁻", "ωB97M-V": 0.35, "PBE0-D3(BJ)": 0.53, "r²SCAN-D4": 0.85, "B2GP-PLYP-D3(BJ)": 0.34, "CCSD(T)": 0.34}, {"member": "e⁻ + SiF3(OH) → SiF2(OH) + F⁻", "ωB97M-V": 3.71, "PBE0-D3(BJ)": 3.54, "r²SCAN-D4": 3.56, "B2GP-PLYP-D3(BJ)": 3.61, "CCSD(T)": 3.76}, {"member": "e⁻ + GeF3(OH) → GeF2(OH) + F⁻", "ωB97M-V": 1.94, "PBE0-D3(BJ)": 1.93, "r²SCAN-D4": 1.93, "B2GP-PLYP-D3(BJ)": 1.99, "CCSD(T)": 2.15}, {"member": "e⁻ + SnF3(OH) → SnF2(OH) + F⁻", "ωB97M-V": 1.26, "PBE0-D3(BJ)": 1.23, "r²SCAN-D4": 1.24, "B2GP-PLYP-D3(BJ)": 1.23, "CCSD(T)": 1.41}], "agreement": {"margin": 0.05, "all methods": {"on_each_member's_sign": {"agree": 9, "disagree": 0, "too_close_to_tell": 1}, "on_each_pair's_order": {"agree": 41, "disagree": 2, "too_close_to_tell": 2}}, "PBE0-D3(BJ) against ωB97M-V": {"on_each_member's_sign": {"agree": 9, "disagree": 0, "too_close_to_tell": 1}, "on_each_pair's_order": {"agree": 43, "disagree": 0, "too_close_to_tell": 2}, "mean_difference": 0.031, "mean_absolute_difference_as_percent_of_the_mean_size": 6.1, "mean_absolute_difference_in_changes_between_members_as_percent_of_their_mean_size": 12.5}, "r²SCAN-D4 against ωB97M-V": {"on_each_member's_sign": {"agree": 9, "disagree": 0, "too_close_to_tell": 1}, "on_each_pair's_order": {"agree": 42, "disagree": 1, "too_close_to_tell": 2}, "mean_difference": 0.203, "mean_absolute_difference_as_percent_of_the_mean_size": 11.3, "mean_absolute_difference_in_changes_between_members_as_percent_of_their_mean_size": 21.8}, "B2GP-PLYP-D3(BJ) against ωB97M-V": {"on_each_member's_sign": {"agree": 9, "disagree": 0, "too_close_to_tell": 1}, "on_each_pair's_order": {"agree": 42, "disagree": 0, "too_close_to_tell": 3}, "mean_difference": 0.009, "mean_absolute_difference_as_percent_of_the_mean_size": 2.8, "mean_absolute_difference_in_changes_between_members_as_percent_of_their_mean_size": 5.8}, "CCSD(T) against ωB97M-V": {"on_each_member's_sign": {"agree": 9, "disagree": 0, "too_close_to_tell": 1}, "on_each_pair's_order": {"agree": 42, "disagree": 1, "too_close_to_tell": 2}, "mean_difference": 0.069, "mean_absolute_difference_as_percent_of_the_mean_size": 4.3, "mean_absolute_difference_in_changes_between_members_as_percent_of_their_mean_size": 8.0}}}, {"quantity": "the threshold at 0 K of dissociative ionisation, in eV", "methods_and_checks": ["A threshold is the least energy that an electron has to bring for the parts at rest, with no barrier or resonance calculated, and a negative one means that the step gives out energy. Single points in PySCF, in a triple-zeta basis with diffuse functions (quadruple zeta for CCSD(T)), on ωB97X-D3(BJ) structures, with a shared spin–orbit shift and, unless the value is vertical, zero-point energy. A member may never have been made. Each ion has the lowest form that any start reached. Other isomers weren't searched for, and may lie lower. The check that follows covers only the members that are marked as within it. On 16 measured thresholds of dissociative ionisation (of halomethanes, three hydrides and three carbonyls), ωB97M-V is off by a mean of 0.25 eV (2.1%), which passes the limit of 3% that was set beforehand, as do its trends."], "members": [{"member": "e⁻ + TiF3(OH) → TiF2(OH)⁺ + F + 2 e⁻", "ωB97M-V": 14.31, "PBE0-D3(BJ)": 14.22, "r²SCAN-D4": 14.35, "B2GP-PLYP-D3(BJ)": 14.31, "CCSD(T)": 14.42}, {"member": "e⁻ + ZrF3(OH) → ZrF2(OH)⁺ + F + 2 e⁻", "ωB97M-V": 14.02, "PBE0-D3(BJ)": 13.9, "r²SCAN-D4": 13.99, "B2GP-PLYP-D3(BJ)": 14.06, "CCSD(T)": 14.11}, {"member": "e⁻ + HfF3(OH) → HfF2(OH)⁺ + F + 2 e⁻", "ωB97M-V": 14.35, "PBE0-D3(BJ)": 14.22, "r²SCAN-D4": 14.37, "B2GP-PLYP-D3(BJ)": 14.38, "CCSD(T)": 14.41}, {"member": "e⁻ + TaF3(OH) → TaF2(OH)⁺ + F + 2 e⁻", "ωB97M-V": 13.24, "PBE0-D3(BJ)": 13.14, "r²SCAN-D4": 13.31, "B2GP-PLYP-D3(BJ)": 13.19, "CCSD(T)": 13.21}, {"member": "e⁻ + WF3(OH) → WF2(OH)⁺ + F + 2 e⁻", "note": "The methods disagree on the spin of WF2(OH)⁺: the triplet is lower in PBE0-D3(BJ), by up to 0.03 eV. The relaxed WF2(OH)⁺ is taken as the singlet in every method. In ωB97M-V, WF2(OH)⁺ is a mixture of spins (⟨S²⟩ is 0.37, against 0.00 for a pure singlet), and no energy is corrected for that.", "ωB97M-V": 13.14, "PBE0-D3(BJ)": 13.01, "r²SCAN-D4": 13.15, "B2GP-PLYP-D3(BJ)": 13.17, "CCSD(T)": 13.22}, {"member": "e⁻ + RuF3(OH) → RuF2(OH)⁺ + F + 2 e⁻", "note": "The singlet of RuF3(OH) lies too close to its quintet to be sure of its spin.", "ωB97M-V": 13.11, "PBE0-D3(BJ)": 13.15, "r²SCAN-D4": 13.37, "B2GP-PLYP-D3(BJ)": 13.1, "CCSD(T)": 13.25}, {"member": "e⁻ + IrF3(OH) → IrF2(OH)⁺ + F + 2 e⁻", "ωB97M-V": 13.57, "PBE0-D3(BJ)": 13.51, "r²SCAN-D4": 13.7, "B2GP-PLYP-D3(BJ)": 13.4, "CCSD(T)": 13.5}, {"member": "e⁻ + SiF3(OH) → SiF2(OH)⁺ + F + 2 e⁻", "ωB97M-V": 15.15, "PBE0-D3(BJ)": 15.1, "r²SCAN-D4": 15.21, "B2GP-PLYP-D3(BJ)": 15.17, "CCSD(T)": 15.3}, {"member": "e⁻ + GeF3(OH) → GeF2(OH)⁺ + F + 2 e⁻", "ωB97M-V": 14.51, "PBE0-D3(BJ)": 14.41, "r²SCAN-D4": 14.54, "B2GP-PLYP-D3(BJ)": 14.53, "CCSD(T)": 14.63}, {"member": "e⁻ + SnF3(OH) → SnF2(OH)⁺ + F + 2 e⁻", "ωB97M-V": 13.99, "PBE0-D3(BJ)": 13.86, "r²SCAN-D4": 13.99, "B2GP-PLYP-D3(BJ)": 13.98, "CCSD(T)": 14.09}], "agreement": {"margin": 0.05, "all methods": {"on_each_member's_sign": {"agree": 10, "disagree": 0}, "on_each_pair's_order": {"agree": 40, "disagree": 2, "too_close_to_tell": 3}}, "PBE0-D3(BJ) against ωB97M-V": {"on_each_member's_sign": {"agree": 10, "disagree": 0}, "on_each_pair's_order": {"agree": 41, "disagree": 0, "too_close_to_tell": 4}, "mean_difference": -0.087, "mean_absolute_difference_as_percent_of_the_mean_size": 0.7, "mean_absolute_difference_in_changes_between_members_as_percent_of_their_mean_size": 7.1}, "r²SCAN-D4 against ωB97M-V": {"on_each_member's_sign": {"agree": 10, "disagree": 0}, "on_each_pair's_order": {"agree": 41, "disagree": 1, "too_close_to_tell": 3}, "mean_difference": 0.059, "mean_absolute_difference_as_percent_of_the_mean_size": 0.5, "mean_absolute_difference_in_changes_between_members_as_percent_of_their_mean_size": 11.0}, "B2GP-PLYP-D3(BJ) against ωB97M-V": {"on_each_member's_sign": {"agree": 10, "disagree": 0}, "on_each_pair's_order": {"agree": 41, "disagree": 0, "too_close_to_tell": 4}, "mean_difference": -0.01, "mean_absolute_difference_as_percent_of_the_mean_size": 0.3, "mean_absolute_difference_in_changes_between_members_as_percent_of_their_mean_size": 7.7}, "CCSD(T) against ωB97M-V": {"on_each_member's_sign": {"agree": 10, "disagree": 0}, "on_each_pair's_order": {"agree": 40, "disagree": 0, "too_close_to_tell": 5}, "mean_difference": 0.075, "mean_absolute_difference_as_percent_of_the_mean_size": 0.7, "mean_absolute_difference_in_changes_between_members_as_percent_of_their_mean_size": 10.0}}}, {"quantity": "the threshold at 0 K of dissociative attachment, with the electron on what remains, in eV", "methods_and_checks": ["A threshold is the least energy that an electron has to bring for the parts at rest, with no barrier or resonance calculated, and a negative one means that the step gives out energy. Single points in PySCF, in a triple-zeta basis with diffuse functions (quadruple zeta for CCSD(T)), on ωB97X-D3(BJ) structures, with a shared spin–orbit shift and, unless the value is vertical, zero-point energy. A member may never have been made. Each ion has the lowest form that any start reached. Other isomers weren't searched for, and may lie lower. Thresholds of attachment aren't checked against measurements."], "members": [{"member": "e⁻ + TiF3(OH) → TiF2(OH)⁻ + F", "note": "In the reference determinant of CCSD(T), TiF2(OH)⁻ is a mixture of spins (⟨S²⟩ is 0.56, against 0.00 for a pure singlet), which makes CCSD(T) less sure.", "ωB97M-V": 4.89, "PBE0-D3(BJ)": 5.05, "r²SCAN-D4": 5.45, "B2GP-PLYP-D3(BJ)": 5.14, "CCSD(T)": 5.13}, {"member": "e⁻ + ZrF3(OH) → ZrF2(OH)⁻ + F", "ωB97M-V": 5.99, "PBE0-D3(BJ)": 5.92, "r²SCAN-D4": 6.1, "B2GP-PLYP-D3(BJ)": 5.96, "CCSD(T)": 5.89}, {"member": "e⁻ + HfF3(OH) → HfF2(OH)⁻ + F", "ωB97M-V": 6.01, "PBE0-D3(BJ)": 5.9, "r²SCAN-D4": 6.13, "B2GP-PLYP-D3(BJ)": 5.98, "CCSD(T)": 5.91}, {"member": "e⁻ + TaF3(OH) → TaF2(OH)⁻ + F", "ωB97M-V": 5.24, "PBE0-D3(BJ)": 5.22, "r²SCAN-D4": 5.47, "B2GP-PLYP-D3(BJ)": 5.23, "CCSD(T)": 5.1}, {"member": "e⁻ + WF3(OH) → WF2(OH)⁻ + F", "ωB97M-V": 4.48, "PBE0-D3(BJ)": 4.32, "r²SCAN-D4": 4.62, "B2GP-PLYP-D3(BJ)": 4.45, "CCSD(T)": 4.33}, {"member": "e⁻ + RuF3(OH) → RuF2(OH)⁻ + F", "note": "The singlet of RuF3(OH) lies too close to its quintet to be sure of its spin. The triplet of RuF2(OH)⁻ lies too close to its quintet to be sure of its spin.", "ωB97M-V": 0.89, "PBE0-D3(BJ)": 1.24, "r²SCAN-D4": 1.8, "B2GP-PLYP-D3(BJ)": 1.05, "CCSD(T)": 0.98}, {"member": "e⁻ + IrF3(OH) → IrF2(OH)⁻ + F", "ωB97M-V": 1.03, "PBE0-D3(BJ)": 1.32, "r²SCAN-D4": 1.83, "B2GP-PLYP-D3(BJ)": 1.11, "CCSD(T)": 1.04}, {"member": "e⁻ + SiF3(OH) → SiF2(OH)⁻ + F", "ωB97M-V": 4.87, "PBE0-D3(BJ)": 4.85, "r²SCAN-D4": 5.06, "B2GP-PLYP-D3(BJ)": 5.02, "CCSD(T)": 5.07}, {"member": "e⁻ + GeF3(OH) → GeF2(OH)⁻ + F", "ωB97M-V": 1.9, "PBE0-D3(BJ)": 1.94, "r²SCAN-D4": 2.05, "B2GP-PLYP-D3(BJ)": 2.05, "CCSD(T)": 2.15}, {"member": "e⁻ + SnF3(OH) → SnF2(OH)⁻ + F", "ωB97M-V": 0.85, "PBE0-D3(BJ)": 0.84, "r²SCAN-D4": 0.96, "B2GP-PLYP-D3(BJ)": 0.8, "CCSD(T)": 0.97}], "agreement": {"margin": 0.05, "all methods": {"on_each_member's_sign": {"agree": 10, "disagree": 0}, "on_each_pair's_order": {"agree": 39, "disagree": 0, "too_close_to_tell": 6}}, "PBE0-D3(BJ) against ωB97M-V": {"on_each_member's_sign": {"agree": 10, "disagree": 0}, "on_each_pair's_order": {"agree": 42, "disagree": 0, "too_close_to_tell": 3}, "mean_difference": 0.045, "mean_absolute_difference_as_percent_of_the_mean_size": 3.4, "mean_absolute_difference_in_changes_between_members_as_percent_of_their_mean_size": 7.8}, "r²SCAN-D4 against ωB97M-V": {"on_each_member's_sign": {"agree": 10, "disagree": 0}, "on_each_pair's_order": {"agree": 40, "disagree": 0, "too_close_to_tell": 5}, "mean_difference": 0.332, "mean_absolute_difference_as_percent_of_the_mean_size": 9.2, "mean_absolute_difference_in_changes_between_members_as_percent_of_their_mean_size": 12.9}, "B2GP-PLYP-D3(BJ) against ωB97M-V": {"on_each_member's_sign": {"agree": 10, "disagree": 0}, "on_each_pair's_order": {"agree": 42, "disagree": 0, "too_close_to_tell": 3}, "mean_difference": 0.064, "mean_absolute_difference_as_percent_of_the_mean_size": 2.6, "mean_absolute_difference_in_changes_between_members_as_percent_of_their_mean_size": 4.9}, "CCSD(T) against ωB97M-V": {"on_each_member's_sign": {"agree": 10, "disagree": 0}, "on_each_pair's_order": {"agree": 40, "disagree": 0, "too_close_to_tell": 5}, "mean_difference": 0.042, "mean_absolute_difference_as_percent_of_the_mean_size": 3.9, "mean_absolute_difference_in_changes_between_members_as_percent_of_their_mean_size": 7.6}}}]}